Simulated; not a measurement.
{"molecule": "IrHF3", "what": "The cross section and rate for the ionisation of trifluorohydridoiridium by electrons, with its polarisability, in the gas", "formula": "HF3Ir", "about": "Each species is calculated as one molecule in vacuum, in its lowest form found. Molecules are chosen to fill series, and some have never been made.", "series": ["The ions of MHF3, in the gas", "The ions of IrF3X, in the gas", "The ions of IrH₄₋ₙFₙ, in the gas", "The ions of IrHFₙ, in the gas"], "method": {"structure": "The lowest form found of the neutral, a doublet, from starts that the learned potential OrbMol-v2 proposed. It was relaxed in ωB97X-D3(BJ), in PySCF.", "cross_section": "The binary-encounter-Bethe (BEB) model of Kim and Rudd (Phys. Rev. A 50, 3954), a formula with no fitted constant, on the binding and kinetic energies of Hartree–Fock orbitals from PySCF 2.15.1. Those are in def2-TZVP. The level with the largest share (64%) of the orbital that ωB97X-D3(BJ)'s ion lacks is moved to ωB97M-V's vertical ionisation energy, as is any that lies above that, and the others keep Hartree–Fock's energies, which are often too deep. The rates depend strongly on those levels, so they're rougher than the peak. It's the total over all the ions that a collision gives, but leaves out excitation followed by autoionisation. Orbitals of like energies are listed together. Atoms beyond Ne have that basis uncontracted, and SBKJC core potentials, after Huo and Kim (Chem. Phys. Lett. 319, 576). Ionisation from those cores is left out.", "on_G₀W₀'s_levels": "The same sum, on ωB97X-D3(BJ)'s orbitals in that basis, with their binding energies from PySCF's G₀W₀ (density-fitted, by analytic continuation), and with no level moved. Each estimates a band of the photoelectron spectrum, without spin–orbit coupling, though beyond about 20 eV a real band often breaks up into satellites. Levels that DFT puts deeper than 40 eV only keep DFT's energies, and are marked so. A level's make-up is Löwdin's, in the free atoms' orbitals. Each spin has levels of its own, which only roughly stand for the ion's multiplets.", "dipole_and_polarisability": "ωB97M-V without its VV10 term, in PySCF, with all electrons in x2c-TZVPPall and diffuse functions. The polarisability is the electronic part alone, from the dipole in small static fields."}, "checks_against_measurements": ["On 1 measured peak cross section of a transition metal's compound, BEB on Hartree–Fock's levels is off by 0.30 Å² (2.0%), but that is too few to judge. BEB on G₀W₀'s levels is off by 9.7%.", "The rates, and the cross sections away from the peak, aren't checked.", "On 23 measured first photoelectron bands of transition metals' compounds (mostly closed shells), G₀W₀ is off by a mean of 0.25 eV (2.6%) and at most 0.7 eV, which passes the limit of 5% that was set beforehand. Their deeper levels aren't checked.", "On 16 measured polarisabilities (of hydrides, halides, three metallocenes and OsO4), ωB97M-V is off by a mean of 0.31 Å³ (3.6%), which passes the limit of 6% that was set beforehand, as do its trends. It had no case like this one, so this counts as unchecked."], "doubts": ["Some of these results are doubtful; see the notes after them."], "vertical_ionisation_energy_eV": {"ωB97M-V": 10.96, "PBE0-D3(BJ)": 10.8, "r²SCAN-D4": 10.46, "B2GP-PLYP-D3(BJ)": 10.81, "CCSD(T)": 10.84}, "Hartree–Fock_orbitals_[binding_eV,kinetic_eV,electrons]": [[13.4, 79.4, 1], [13.7, 80.7, 1, "moved to the ionisation energy"], [14.0, 78.3, 2], [14.6, 76.8, 1], [16.5, 34.3, 1], [16.6, 41.6, 1], [16.6, 85.1, 1], [17.2, 83.2, 2], [17.7, 80.7, 4], [18.1, 80.4, 2], [18.6, 74.0, 2], [19.3, 74.4, 4], [19.7, 72.2, 2], [21.0, 70.8, 1], [42.4, 105.7, 6], [70.1, 60.6, 3], [72.2, 60.4, 3], [118.8, 46.0, 2], [715.4, 1013.5, 6]], "BEB_cross_section_Å²": {"12 eV": 0.0292, "15 eV": 0.185, "20 eV": 1.04, "30 eV": 3.49, "50 eV": 6.04, "70 eV": 7.09, "100 eV": 7.58, "200 eV": 6.94, "500 eV": 4.58, "1000 eV": 2.92}, "its_peak": {"eV": 110, "Å²": 7.6}, "BEB_rate_coefficient_for_Maxwellian_electrons_m³_per_s": {"kT = 2 eV": {"value": 3.3e-17, "with_the_methods'_highest_and_lowest_ionisation_energies": [3.3e-17, 3.9e-17]}, "kT = 3 eV": {"value": 4.2e-16, "with_the_methods'_highest_and_lowest_ionisation_energies": [4.2e-16, 4.6e-16]}, "kT = 5 eV": {"value": 4.3e-15, "with_the_methods'_highest_and_lowest_ionisation_energies": [4.3e-15, 4.5e-15]}, "kT = 10 eV": {"value": 3.3e-14, "with_the_methods'_highest_and_lowest_ionisation_energies": [3.3e-14, 3.3e-14]}}, "on_G₀W₀'s_levels": {"G₀W₀_levels_[binding_eV,kinetic_eV,electrons,make-up]": [[11.0, 81.0, 2, "58% Ir 5d, 38% F 2p"], [11.4, 78.4, 2, "66% Ir 5d, 33% F 2p"], [11.9, 76.5, 1, "68% Ir 5d, 32% F 2p"], [14.3, 87.4, 1, "99% F 2p"], [15.0, 86.1, 2, "98% F 2p"], [15.3, 75.1, 3, "81% F 2p"], [15.3, 83.3, 1, "98% F 2p"], [15.6, 49.0, 1, "40% F 2p, 33% H 1s"], [15.7, 58.5, 1, "51% F 2p, 24% H 1s"], [15.7, 72.8, 3, "72% F 2p, 22% Ir 5d"], [16.1, 74.9, 1, "73% F 2p, 23% Ir 5d"], [16.5, 68.6, 2, "62% F 2p, 36% Ir 5d"], [17.1, 74.8, 2, "67% F 2p, 28% Ir 5d"], [17.5, 76.1, 2, "70% F 2p, 24% Ir 5d"], [17.9, 73.9, 1, "65% F 2p, 30% Ir 5d"], [36.4, 106.9, 6, "93% F 2s"], [62.7, 60.8, 4, "99% Ir 5p", "DFT's"], [63.9, 60.8, 2, "98% Ir 5p", "DFT's"], [106.3, 46.9, 2, "98% Ir 5s", "DFT's"], [674.1, 1012.9, 6, "100% F 1s", "DFT's"]], "BEB_cross_section_Å²": {"12 eV": 0.0941, "15 eV": 0.523, "20 eV": 2.19, "30 eV": 5.12, "50 eV": 7.97, "70 eV": 9.06, "100 eV": 9.47, "200 eV": 8.44, "500 eV": 5.47, "1000 eV": 3.45}, "its_peak": {"eV": 102, "Å²": 9.47}, "BEB_rate_coefficient_for_Maxwellian_electrons_m³_per_s": {"kT = 2 eV": 8.8e-17, "kT = 3 eV": 9.4e-16, "kT = 5 eV": 7.8e-15, "kT = 10 eV": 5e-14}, "agreement": "Its first level, at 10.89 eV, is 2% below ωB97M-V's vertical ionisation energy without its spin–orbit shift. Its peak is 25% above that on Hartree–Fock's levels, and its rate at kT = 3 eV is 122% above theirs."}, "in_ωB97M-V": {"dipole_moment_D": 1.01, "mean_polarisability_Å³": 5.8}, "atoms_in_ωB97X-D3(BJ)_Å": "Ir 0.000 0.000 0.000; H 0.619 -0.997 -0.963; F 1.308 1.311 -0.196; F 0.879 -0.616 1.522; F -1.691 -0.299 -0.758", "notes_on_the_results": {"doubts": ["In ωB97M-V, IrHF3⁺ at the neutral's structure is a mixture of spins (⟨S²⟩ is 0.52, against 0.00 for a pure singlet), and no energy is corrected for that."]}, "run_times": ["ωB97X-D3(BJ) relaxations of a neutral species, with its vibrations, and its single points in four functionals and with spin–orbit coupling, and its ions at that structure, its Hartree–Fock orbitals and its dipole in small fields, in PySCF (5 atoms): 1,148 s on 4 vCPUs (AMD EPYC).", "ωB97X-D3(BJ) single points of a neutral and its cation, with the neutral's Hartree–Fock orbitals and G0W0 levels, in PySCF (5 atoms): 34 s on 4 vCPUs (AMD EPYC)."]}